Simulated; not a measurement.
{"formula": "La5Zn4In", "space_group": "P4/mmm", "property": "magnetic ordering temperature, exchange couplings and magnons", "method": {"name": "r²SCAN linear response, with a classical Monte Carlo", "program": "The DFT code and UppASD 6.0.2"}, "notes": ["The spins are turned slightly, with all the electrons free to relax, and the energy is mapped on E = −Σ J e·e over pairs of unit vectors, so a positive J favours parallel spins.", "The model leaves out anisotropy, which can hold a collinear order against a small gain.", "The Curie–Weiss temperature is much rougher than an ordering temperature, and can have the wrong sign where couplings compete.", "A coupling's neighbours are the number of such pairs that an atom of its first site has, on average.", "An element's sites are numbered as they come in the structure."], "caution": "Some of these results are doubtful; see the notes after them.", "structure": {"cell": {"a": 3.766, "c": 19.271}, "sites": [["La", "1a", 0, 0, 0], ["La", "2g", 0, 0, 0.1945], ["La", "2g", 0, 0, 0.3872], ["Zn", "2h", 0.5, 0.5, 0.0976], ["Zn", "2h", 0.5, 0.5, 0.2901], ["In", "1d", 0.5, 0.5, 0.5]], "relaxed_in": "r²SCAN", "starting_structure": "a calculated one from the Alexandria database"}, "values": {"curie_temperature_K": null, "mean_field_temperature_K": null, "curie_weiss_temperature_K": 28, "model_keeps_the_order": false, "magnon_bandwidth_meV": null, "mean_spins_with_what_they_induce_μB": {"La1": 0.14, "La3": 0.11}, "chief_couplings": [{"pair": "La1–La1", "distance_Å": 3.77, "neighbours": 4, "J_meV": 1.02}, {"pair": "La1–La1", "distance_Å": 5.33, "neighbours": 4, "J_meV": -1.38}, {"pair": "La1–La1", "distance_Å": 7.53, "neighbours": 4, "J_meV": 0.71}, {"pair": "La3–La3", "distance_Å": 3.77, "neighbours": 4, "J_meV": 2.0}, {"pair": "La3–La3", "distance_Å": 5.75, "neighbours": 4, "J_meV": -0.36}, {"pair": "La3–La3", "distance_Å": 6.88, "neighbours": 4, "J_meV": -0.36}, {"pair": "La1–La3", "distance_Å": 7.46, "neighbours": 2, "J_meV": 0.58}, {"pair": "La1–La3", "distance_Å": 9.17, "neighbours": 8, "J_meV": -0.25}]}, "ground_state": {"method": "r²SCAN", "program": "dft", "energy_above_hull_meV_per_atom": 12, "magnetic_order": "ferromagnetic", "kind_of_order_is_decided_in_this_method": false}, "notes_on_the_results": {"notes": ["No d or f shell in it has a moment of over 0.25 μB, so the model takes the atoms with the largest moments for its spins. Such moments needn't act as rigid spins, so its temperatures may be far off.", "In this calculation it is a metal.", "All of one atom's couplings add up to: La1 +4.71, La3 +9.55 meV. The model fades them out between 12 and 24 Å, and each sum is of the faded ones, though the chief couplings are given whole. Couplings that aren't listed change these sums markedly.", "Cooled in UppASD, the model ends in a spiral or canted state, 3.2 meV per spin below this order. That gain is 44.9% of the cooled state's energy. In that state the La1–La1 pairs at 5.33 Å that are parallel in this order have a mean cosine of −0.97, and the La3–La3 pairs at 6.88 Å that are parallel in this order have a mean cosine of −1.00.", "In a classical Monte Carlo (UppASD) the cooled state orders at 43 K, against 56 K in mean field. Since that state isn't the collinear order that was calculated, neither of its temperatures is given as a value. Couplings from small turns may not hold so far from the calculated order, so they suggest only that turning some spins would lower it. Moments this small change their size as they turn, which the model leaves out, so the temperatures may be wrong by a factor of two or more.", "The response is on a k-mesh of 507 points, with a smearing of 0.1 eV.", "A metal's distant couplings converge slowly. In our test on 142 metals of up to 16 atoms, by the force theorem, a k-mesh 1.5 times as fine, with the couplings faded out by 36 Å, changed the mean-field temperature by a median 1%. It changed those stiffnesses and magnon speeds that we would give as values by a median 3%, and one in ten by over 14%, and it reversed the order's stability against small turns in 9 of the metals.", "The remaining notes are on the crystal's structure and ground state.", "The magnetic order is undecided, since the lowest states are too close to rank with confidence. DFT often gives a metal weak moments that the real one lacks, so this one's may not be real."]}, "run_times": {"this_property": ["r²SCAN single point (10 atoms, 50 k-points, spin-polarised, light settings): 16 s on 4 vCPUs (AMD EPYC).", "r²SCAN single point with exchange couplings (10 atoms, 507 k-points, spin-polarised): 13 min on 16 vCPUs (Intel Xeon).", "UppASD, classical Heisenberg Monte Carlo temperature scan with the model's ground state (3 spins and 942 couplings per cell, supercells of some thousands of spins): 15 min on 2 vCPUs (AMD EPYC).", "Together these used 3.9 vCPU-hours."]}}